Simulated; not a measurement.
{"reaction": "[WOF₅(OH)]²⁻ + HF ⇌ [WOF₆]²⁻ + H₂O", "what": "Exchange of hydroxide, oxide or water for HF, to give W(VI) with 6 × fluoride, at a net charge of −2", "ligand": {"name": "fluoride", "as_a_neutral_molecule": "HF", "SMILES_without_its_movable_protons,_and_with_its_donors_numbered": "[F-:1]"}, "about": "An equilibrium in water at 25 °C and infinite dilution, of the sort that decides what wet etches, cleans and polishes dissolve and keep in solution. A complex here has one central atom, and is given in its lowest form found, with whatever number of bound waters that has. Ions and ligands are crossed to fill series, so many of these species would really precipitate, polymerise or react further, or form too slowly to be seen, and none of that is considered.", "series": ["Exchange of hydroxide, oxide or water for HF, to give M(VI) with 6 × fluoride, at a net charge of −2", "Exchange of hydroxide, oxide or water for L, with a charge of 0, to give W(VI) with 6 × L, at a net charge of −2", "Exchange of hydroxide, oxide or water for HF, to give W(VI) with n × fluoride, at a net charge of −2", "Exchange of hydroxide, oxide or water for HF, to give W(VI) with 6 × fluoride, at a net charge of q"], "method": {"solvent": "There are two models of the water, both inside a continuum. The fuller one gives each solute 12 explicit outer waters, beyond any that are bound to its centre. The other has no outer waters. The continuum has no hydrogen bonds, and hydrates small or highly charged ions too weakly, so without outer waters a reaction that neutralises charge is often too favourable by many powers of ten.", "structures": "The learned potential OrbMol-v2, with a cheap continuum and corrections from DFT, searched the number of bound waters, the donors, the protons' places, the shape and the conformation. The lowest forms were then relaxed in B3LYP-D4 by PySCF, in C-PCM water with SMD's radii, with def2-SVP on H to F, def2-TZVP on heavier atoms (less the main groups' f functions), and diffuse functions on N, chalcogens and halogens. They were ranked by their free energy in ωB97M-V, the main method, less 8 kJ/mol for each bound water, which is our estimate of its gain from outer waters. The lowest was given outer waters, as were any close second and any likely form with one or two more bound waters, which may last only among outer ones. The lowest of those was then taken, by that method and the potential's vibrations, or by DFT's own where those were in doubt. It's used in every method. The model with no outer waters uses the form from which that cluster was begun, which needn't be its own lowest. Except under its clusters, a species is described below as it is with no outer waters.", "outer_waters": "The learned potential searched about 250 arrangements of the outer waters on that form, and B3LYP-D4 relaxed the whole of the likeliest cluster in which the solute keeps its protons and ligands. Its vibrations are from one-sided differences of DFT's forces, less the potential's estimate of their anharmonic error. A solute X has the chemical potential of X(H₂O)₁₂, less that of (H₂O)₁₂ at a twelfth of the liquid's concentration. One minimum so stands for the liquid's many arrangements. Bound waters may come off as it relaxes, which leaves more than 12 outer ones, and those further ones are subtracted at water's own chemical potential. The solute's conformation isn't searched again among the waters, so it may keep an inner hydrogen bond that they would really open. A free ligand, or an ion with only water's ligands, usually has the mean of two or three independent searches. Any CCSD(T) value with outer waters is ωB97M-V's, plus what CCSD(T) changes in the reaction without them, in which each proton is for this counted as H₃O⁺ less H₂O. There is none if a species has another form among the waters.", "free_energies": "All methods share the terms for nuclear motion: a rigid rotor with B3LYP-D4's unscaled harmonic vibrations, from differences of its forces, with Grimme's free-rotor entropy for modes under about 100 cm⁻¹. Small imaginary wavenumbers, which waters' nearly free turns often give, count as real. The terms include the spin's multiplicity and the symmetry number, which for a complex and its clusters is that of its donors on the nearest ideal polyhedron, halved if it's chiral and its ligand isn't. A linear complex has the whole molecule's, if that is larger. Other forms, conformers and orbital degeneracy aren't counted. Solutes are at 1 mol/L, and water is the pure liquid.", "stand_ins": "So it searched again, with a closed-shell element standing in for the centre, for the forms and outer waters of [WOF₅(OH)]²⁻, and for the forms and outer waters of [WOF₆]²⁻. DFT relaxed both results with the real element, and the second was taken if it was clearly lower or a new form.", "energies": "Final energies are single points by PySCF, in the def2-TZVPD basis with density fitting, in SMD's continuum of water at 25 °C, with SMD18's radii for Br and I and at least 2 Å for each metal. Elements past Kr have def2's scalar-relativistic core potentials, and there is no other relativity, no spin–orbit coupling and no counterpoise correction. The second continuum is C-PCM, with 1.2 times the van der Waals radii (1.32 Å for H, and at least 2.4 Å for metals) and no surface tensions. The values in a vacuum are on the same structures. There most ions with two or more negative charges don't bind their last electrons, which only the basis holds in. CCSD(T) is a composite estimate of its basis limit in a vacuum, with ωB97M-V's solvation energy added: Hartree–Fock in quadruple zeta, MP2's correlation extrapolated from triple and quadruple zeta (both by PySCF), and Psi4's DLPNO-CCSD(T) less its local MP2 in triple zeta, with its normal cut-offs, but for a tight one on pairs and looser ones on triples. The bases are jun-cc-pV(n+d)Z for H, B to F and Al to Cl, cc-pwCVnZ for the d block, and aug-cc-pwCVnZ less its highest diffuse shell for the heavier p block, with core potentials from Cu on. The d block's outer cores and the heavier p block's d shells are correlated, and other cores are frozen. On 14 small reactions of ours, the local approximation was 0.014 eV (0.6% of their mean size) from canonical CCSD(T) on average, and at most 0.04 eV (3%), and bound every complex a little too weakly. The local approximation can err more for a metal's oxo ions than for other species. On seven such reactions it was within 0.04 eV of canonical CCSD(T) for four, and off by 1.0, 2.2 and 2.3 powers of ten for the rest, the last being for HMnO₄'s pKa with no outer waters, which it puts at −2.0 against the canonical −4.3 (about 50% off).", "water": "With outer waters, a water molecule's chemical potential is the step from (H₂O)₁₂ to (H₂O)₁₃, by the means of about 16 searches of each. Without them, it's that of one molecule in the continuum, at 55.34 mol/L.", "properties": "Charges, spins and Wiberg's bond orders are of ωB97M-V's orbitals in SMD, in intrinsic atomic orbitals that are built on the free atoms' Hartree–Fock orbitals. The frontier levels are that calculation's too, where the lowest empty one is often a diffuse state, and the dipole is about the centre of mass.", "tests": "Of 464 species that were searched again with twice the starts, 13 came out over 14 kJ/mol lower with outer waters, which is 2.5 powers of ten in a constant, and 13 as much higher. The largest fall was 25 kJ/mol. Of 925 searches of outer waters on ions that had several, 1 ended over 25 kJ/mol above their middle one, or the lower of two. Such a stray is left out, but wouldn't be noticed in a complex with a ligand, which nearly always has only one. In 189 reactions with no outer waters, ωB97M-V/def2-QZVPPD was 2.9 kJ/mol from the main method on average (4.2% of their free energies' mean size). In 189 reactions with no outer waters, ωB97M-V by Psi4 was 0.9 kJ/mol from the main method on average (1.3% of their free energies' mean size).", "runs": "The runs below include those on rival forms, whose warnings needn't apply to the forms that are used."}, "results": [{"model": "with 12 outer waters", "equation": "[WOF₅(OH)]²⁻ + HF ⇌ [WOF₆]²⁻ + H₂O", "known_error": "We found too few measured constants of this sort to check it. As a rough guide, this is the check of our binding constants. Against 553 binding constants that were measured, or follow from measured constants, ωB97M-V's values with 12 outer waters were 2.5 powers of ten off on average (50% of their mean size), with a mean error of +1.8.", "scatter": "Independent searches of one solute's outer waters scatter by about 6 kJ/mol, which here is a standard deviation of about 1.5 in the value.", "log₁₀ K of exchange": {"ωB97M-V": 3.6, "PBE0-D3(BJ)": 3.1, "r²SCAN-D4": 1.5, "CCSD(T)": 2.9}, "agreement": "The 4 methods agree in sign, and span 2.1, or 58% of ωB97M-V's value. They share the structures and the model of the water, whose errors aren't in that spread."}, {"model": "with no outer waters", "equation": "[WOF₅(OH)]²⁻ + HF ⇌ [WOF₆]²⁻ + H₂O", "known_error": "We found too few measured constants of this sort to check it. As a rough guide, this is the check of our binding constants. Against 553 binding constants that were measured, or follow from measured constants, ωB97M-V's values with no outer waters were 9.3 powers of ten off on average (185% of their mean size), with a mean error of +9.3.", "log₁₀ K of exchange": {"ωB97M-V": 7.5, "PBE0-D3(BJ)": 7.1, "r²SCAN-D4": 7.8, "LC-ωPBE-D3(BJ)": 7.9, "CCSD(T)": 6.8}, "agreement": "The 5 methods agree in sign, and span 1.1, or 15% of ωB97M-V's value. They share the structures and the model of the water, whose errors aren't in that spread.", "in_another_continuum": {"ωB97M-V in C-PCM": 7.9}}], "free_energy's_parts_kJ_per_mol": {"ωB97M-V energy in a vacuum": -61.3, "ωB97M-V SMD solvation": 7.1, "B3LYP-D4 nuclear motion, with spin and symmetry": 11.6, "total with no outer waters": -42.6, "ωB97M-V change to the model with outer waters": 22.3, "total with 12 outer waters": -20.3}, "species": [{"species": "[WOF₅(OH)]²⁻", "spin": "singlet", "coordination_number": 7, "shape": "pentagonal bipyramidal", "opposite_each_other": ["F and O"], "bonds_to_the_centre": [{"donor": "F", "B3LYP-D4_lengths_Å": [1.978, 1.986, 1.993, 2.002, 2.019], "ωB97M-V_bond_orders": [0.56, 0.55, 0.54, 0.53, 0.44]}, {"donor": "O", "B3LYP-D4_lengths_Å": [1.732], "ωB97M-V_bond_orders": [1.72]}, {"donor": "OH", "B3LYP-D4_lengths_Å": [2.001], "ωB97M-V_bond_orders": [0.71]}], "ωB97M-V_charges_e": {"W": 2.3, "F, on average": -0.62, "OH": -0.5, "O": -0.7}, "most_positive_proton": {"on": "O", "ωB97M-V_charge_e": 0.383, "B3LYP-D4_bond_length_Å": 0.969}, "ωB97M-V_levels_eV": {"highest filled": -10.548, "lowest empty": 0.879}, "ωB97M-V_dipole_D": 2.66, "ωB97M-V_SMD_solvation_energy_kJ_per_mol": -846.1, "CCSD_T1_diagnostic": 0.02, "B3LYP-D4_zero_point_energy_kJ_per_mol": 71.5, "symmetry_number": 1, "searched": {"relaxations by the learned potential": 704, "constitutions ranked by DFT": 12, "forms that DFT began to relax": 14}, "its_clusters_with_outer_waters": [{"hydrogen_bonds_given_to_the_outer_waters": 1, "hydrogen_bonds_taken_from_them": 8, "ωB97M-V_charge_on_them_e": -0.33, "B3LYP-D4_bonds_to_the_centre_Å": {"F": [1.962, 1.978, 1.992, 1.994, 2.003], "O": [1.742], "OH": [1.998]}, "ωB97M-V_chemical_potential_less_that_with_no_outer_waters_kJ_per_mol": -5.0}]}, {"species": "HF", "spin": "singlet", "most_positive_proton": {"on": "F", "ωB97M-V_charge_e": 0.511, "B3LYP-D4_bond_length_Å": 0.936}, "ωB97M-V_most_negative_donor's_charge_e": -0.51, "ωB97M-V_levels_eV": {"highest filled": -14.327, "lowest empty": 2.126}, "ωB97M-V_dipole_D": 2.17, "ωB97M-V_SMD_solvation_energy_kJ_per_mol": -17.9, "CCSD_T1_diagnostic": 0.01, "B3LYP-D4_zero_point_energy_kJ_per_mol": 23.4, "symmetry_number": 1, "searched": {"relaxations by the learned potential": 88, "constitutions ranked by DFT": 1, "forms that DFT began to relax": 1}, "its_clusters_with_outer_waters": [{"hydrogen_bonds_given_to_the_outer_waters": 1, "hydrogen_bonds_taken_from_them": 2, "ωB97M-V_charge_on_them_e": 0.17, "ωB97M-V_chemical_potential_less_that_with_no_outer_waters_kJ_per_mol": -12.1}, {"hydrogen_bonds_given_to_the_outer_waters": 1, "hydrogen_bonds_taken_from_them": 1, "ωB97M-V_charge_on_them_e": 0.16, "ωB97M-V_chemical_potential_less_that_with_no_outer_waters_kJ_per_mol": -9.1}, {"hydrogen_bonds_given_to_the_outer_waters": 1, "hydrogen_bonds_taken_from_them": 2, "ωB97M-V_charge_on_them_e": 0.17, "ωB97M-V_chemical_potential_less_that_with_no_outer_waters_kJ_per_mol": -8.6}]}, {"species": "[WOF₆]²⁻", "spin": "singlet", "coordination_number": 7, "shape": "pentagonal bipyramidal", "opposite_each_other": ["F and O"], "bonds_to_the_centre": [{"donor": "F", "B3LYP-D4_lengths_Å": [1.976, 1.977, 1.977, 1.977, 1.977, 2.008], "ωB97M-V_bond_orders": [0.56, 0.56, 0.56, 0.56, 0.56, 0.46]}, {"donor": "O", "B3LYP-D4_lengths_Å": [1.726], "ωB97M-V_bond_orders": [1.75]}], "ωB97M-V_charges_e": {"W": 2.35, "F, on average": -0.61, "O": -0.68}, "ωB97M-V_levels_eV": {"highest filled": -11.242, "lowest empty": 0.818}, "ωB97M-V_dipole_D": 1.23, "ωB97M-V_SMD_solvation_energy_kJ_per_mol": -826.1, "CCSD_T1_diagnostic": 0.0198, "B3LYP-D4_zero_point_energy_kJ_per_mol": 40.7, "symmetry_number": 5, "searched": {"relaxations by the learned potential": 704, "constitutions ranked by DFT": 7, "forms that DFT began to relax": 9}, "B3LYP-D4_harmonic_wavenumbers_cm⁻¹": "113 120 179 182 271 303 305 312 313 384 384 454 471 472 505 506 575 949", "B3LYP-D4_atoms_Å": "W 0.000 0.000 0.000; F 1.456 0.831 1.049; F -0.841 1.824 -0.003; F -0.501 -0.061 1.911; F -1.850 -0.682 0.133; F 1.309 0.773 -1.263; F -0.726 -0.175 -1.830; O 0.721 -1.569 0.000", "its_clusters_with_outer_waters": [{"hydrogen_bonds_given_to_the_outer_waters": 0, "hydrogen_bonds_taken_from_them": 8, "ωB97M-V_charge_on_them_e": -0.34, "B3LYP-D4_bonds_to_the_centre_Å": {"F": [1.946, 1.947, 1.971, 2.0, 2.029, 2.037], "O": [1.711]}, "ωB97M-V_chemical_potential_less_that_with_no_outer_waters_kJ_per_mol": -1.7}], "the_first_cluster's_B3LYP-D4_atoms_Å": "W 0.000 0.000 0.000; F 0.946 1.794 -0.045; F -1.651 1.121 0.404; F 0.550 0.512 1.853; F -0.751 -1.299 1.240; F -0.152 0.751 -1.816; F -1.160 -1.175 -1.031; O 1.453 -0.848 -0.310; O -1.197 3.120 -2.791; H -0.909 2.217 -2.553; H -1.627 3.443 -1.960; O -3.074 2.940 -4.804; H -2.397 3.021 -4.089; H -2.874 3.666 -5.412; O 0.126 4.224 1.024; H 0.747 4.937 0.811; H 0.485 3.428 0.583; O 2.999 2.976 3.719; H 3.240 3.905 3.850; H 2.012 2.967 3.713; O 3.477 2.100 1.136; H 3.314 2.442 2.048; H 2.588 1.978 0.750; O 0.251 2.766 3.389; H 0.379 1.929 2.896; H 0.185 3.432 2.668; O 4.483 -0.378 1.477; H 4.153 0.553 1.339; H 5.337 -0.284 1.925; O 2.379 -1.175 3.159; H 3.164 -0.958 2.608; H 1.671 -0.634 2.766; O -2.512 1.911 2.965; H -2.281 1.587 2.074; H -1.667 2.280 3.290; O -2.279 3.726 -0.329; H -2.229 2.784 -0.072; H -1.506 4.112 0.137; O 1.560 3.614 -2.176; H 1.523 2.929 -1.486; H 0.639 3.625 -2.509; O 4.722 -1.702 -0.949; H 4.667 -1.225 -0.088; H 5.670 -1.822 -1.102"}], "run_times": ["a search by a learned potential (OrbMol-v2, with a cheap continuum), with single points by B3LYP-D4 in C-PCM water in PySCF, 4 runs (2 to 12 atoms): 18 to 82 s each on 8 vCPUs (AMD EPYC).", "relaxation of the likeliest forms by B3LYP-D4 in C-PCM water, in PySCF, 3 runs (9 atoms): 98 to 132 s each on 8 vCPUs (AMD EPYC, Intel Xeon).", "a search by a learned potential (OrbMol-v2, with a cheap continuum), with single points and forces by B3LYP-D4 in C-PCM water in PySCF, 2 runs (11 to 12 atoms): 104 to 129 s each on 8 vCPUs (AMD EPYC).", "a search by a learned potential (OrbMol-v2, with a cheap continuum and a closed-shell stand-in for the centre), with single points by B3LYP-D4 in C-PCM water in PySCF, 2 runs (11 to 12 atoms): 45 to 103 s each on 8 vCPUs (AMD EPYC).", "a search by a learned potential (OrbMol-v2, with a cheap continuum and a closed-shell stand-in for the centre), with single points and forces by B3LYP-D4 in C-PCM water in PySCF, 2 runs (11 to 12 atoms): 77 to 147 s each on 8 vCPUs (AMD EPYC, Intel Xeon).", "relaxation of the likeliest forms by B3LYP-D4 in C-PCM water, in PySCF, 4 runs (2 to 8 atoms): 16 to 210 s each on 4 vCPUs (AMD EPYC).", "vibrations by B3LYP-D4 in C-PCM water, in PySCF, 4 runs (2 to 9 atoms): 5 to 239 s each on 4 vCPUs (AMD EPYC, Intel Xeon).", "def2-TZVPD single points in PySCF, in four functionals in SMD water, and in ωB97M-V also in C-PCM and a vacuum, 6 runs (2 to 9 atoms): 9 to 263 s each on 4 vCPUs (AMD EPYC, Intel Xeon).", "a search of outer waters by a learned potential (OrbMol-v2, with a cheap continuum), 5 runs (38 to 45 atoms): 374 to 985 s each on 32 vCPUs (AMD EPYC, Intel Xeon).", "relaxation with outer waters by B3LYP-D4 in C-PCM water, in PySCF, 7 runs (38 to 45 atoms): 313 to 1,344 s each on 16 vCPUs (AMD EPYC, Intel Xeon).", "a search of outer waters by a learned potential (OrbMol-v2, with a cheap continuum), with a closed-shell stand-in for the centre, 2 runs (44 to 45 atoms): 926 to 1,212 s each on 32 vCPUs (AMD EPYC).", "vibrations with outer waters by B3LYP-D4 in C-PCM water, in PySCF, 7 runs (38 to 45 atoms): 856 to 1,413 s each on 32 vCPUs (AMD EPYC).", "def2-TZVPD single points in PySCF, in three functionals in SMD water, 2 runs (44 to 45 atoms): 897 to 1,008 s each on 16 vCPUs (AMD EPYC, Intel Xeon).", "def2-TZVPD single points in PySCF, in three functionals in SMD water, 3 runs (38 atoms): 551 to 857 s each on 8 vCPUs (AMD EPYC, Intel Xeon)."]}